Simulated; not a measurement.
{"formula": "CsFeI3", "space_group": "C2/c", "property": "effective masses", "method": {"name": "r²SCAN+U+rVV10 without spin–orbit coupling or phonons, as the bare bands' conductivity masses, averaged over each edge's carriers at 300 K", "program": "The DFT code and BoltzTraP2 26.3.1"}, "notes": ["A carrier's mass is the harmonic mean over directions.", "The distance to the next band is the least at one k-point, among the states within 0.1 eV of the edge.", "Spin–orbit coupling on its heavy atoms can change the masses markedly.", "The moments are held in their order, which a real crystal may have lost at 300 K. Another order, even of nearly the same energy, can halve or double a heavy mass.", "These masses can depend strongly on the U, and with the same U two codes differed by a quarter in one of our tests. Real carriers in such a crystal may hop as small polarons, which are left out.", "The remaining notes are on the crystal's structure and ground state.", "In our tests on five chlorides and bromides, the gap in r²SCAN with a U was up to 1.5 eV too narrow.", "With spin–orbit coupling a gap in r²SCAN+U+rVV10 is usually too narrow, so it needn't be nearer the real one than the gap without.", "r²SCAN+U+rVV10 can choose the wrong magnetic order, or give one to a crystal that really has none.", "With a U, an order of the d orbitals can distort a crystal far more than it really does."], "caution": "Some of these results are doubtful; see the notes after them.", "values": {"electron_mass_mₑ": 4.5, "electron_masses_by_direction_mₑ": {"along a": 2.4, "along c": 6.7, "along b": 10}, "electron_density_of_states_mass_mₑ": 4.6, "effective_density_of_conduction_states_at_300_K_per_cm3": 2.5e+20, "distance_to_the_next_conduction_band_of_its_spin_eV": 0.0, "hole_mass_mₑ": 1.8, "hole_masses_by_direction_mₑ": {"along b": 1.2, "at 14° from a": 1.7, "at 14° from the normal to the ab plane": 3.8}, "hole_density_of_states_mass_mₑ": 2.8, "effective_density_of_valence_states_at_300_K_per_cm3": 1.2e+20, "distance_to_the_next_valence_band_of_its_spin_eV": 0.0}, "structure": {"cell": {"a": 8.067, "b": 14.073, "c": 6.804, "beta": 90.55}, "sites": [["Cs", "4e", 0, 0.3313, 0.25], ["Fe", "4a", 0, 0, 0], ["I", "4e", 0, 0.8356, 0.25], ["I", "8f", 0.246, 0.0809, 0.2618]], "relaxed_in": "r²SCAN+U+rVV10 (U = 2.5 eV on Fe)", "starting_structure": "a calculated one from the Materials Cloud three-dimensional crystals database, as copied in the data set Massive Atomic Diversity"}, "ground_state": {"method": "r²SCAN+U+rVV10", "program": "dft", "energy_above_hull_meV_per_atom": 0, "magnetic_order": "antiferromagnetic"}, "notes_on_the_results": {"notes": ["The magnetic cell is twice as large as the crystal's primitive cell. That folds the bands, so the next band can be the same one, brought from another wavevector.", "The remaining notes are on the crystal's structure and ground state.", "The crystal's relaxation began in space group P6_3/mmc with 10 atoms in the primitive cell, and didn't keep that symmetry.", "The ground state's band edges weren't searched for again with spin–orbit coupling, so its gap with that may be too wide."], "on_the_method": {"known_error": "We have no test on magnets or on bands as narrow as its electrons', whose masses depend strongly on the functional and the U, and whose real carriers often hop as small polarons."}}, "run_times": {"this_property": ["r²SCAN+U+rVV10 single point with band energies, 6 runs (20 atoms, 80 k-points, spin-polarised): from 52 s (bands at 30 k-points) to 3.7 min (bands at 320 k-points) on 16 vCPUs (AMD EPYC), summing to 16 min.", "BoltzTraP2, band interpolation and Boltzmann transport (20 atoms, 32 bands, 702 irreducible k-points): 33 s on 4 vCPUs (AMD EPYC).", "Together these used 4.4 vCPU-hours."]}}